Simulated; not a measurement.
{"material": "amorphous Y₂Si₂O₇", "nominal_atomic_percent": {"O": 63.64, "Si": 18.18, "Y": 18.18}, "how_its_cells_were_made": "The learned potential PET-MAD-S 1.6 cooled 6 melts of about 99 atoms (starting temperature 3600 to 4300 K) at 80 to 95 K/ps, with its pressure corrected to DFT's, to 45% of their starting temperature, and then to 300 K in a few ps. VASP, in r²SCAN+rVV10 without spin, then relaxed each glass's atoms and volume at 0 K. Springs kept the hot anions from pairing. So fast a quench leaves more disorder than a real glass has, and the composition may really crystallise or unmix.", "cell": "Number 1 of 6. One cell's values scatter about the glass's.", "atoms_in_the_cell": {"O": 63, "Si": 18, "Y": 18}, "structure": {"method": "A learned potential's quench, last relaxed in r²SCAN+rVV10 by our DFT code.", "cubic_cell_side_angstrom": 10.941, "positions_angstrom": {"O": [[1.63, 3.83, 2.84], [6.77, 4.24, 10.6], [5.53, 0.24, 6.24], [5.5, 0.05, 2.29], [3.98, 9.9, 10.45], [7.94, 0.76, 8.04], [2.74, 2.08, 10.58], [9.52, 1.67, 6.23], [4.92, 8.42, 2.65], [8.16, 3.62, 4.17], [2.51, 10.18, 2.4], [5.18, 2.48, 0.98], [0.3, 6.0, 4.34], [6.2, 5.43, 4.67], [7.25, 9.22, 6.95], [8.7, 6.17, 3.81], [3.96, 6.99, 9.66], [7.51, 0.96, 4.13], [0.65, 4.08, 9.64], [5.04, 9.32, 8.24], [3.17, 4.5, 10.23], [2.54, 3.01, 7.95], [2.55, 10.23, 5.82], [10.66, 5.14, 1.39], [0.13, 3.55, 5.53], [9.13, 10.42, 2.43], [4.89, 8.53, 5.83], [4.91, 2.97, 9.23], [1.91, 5.92, 7.92], [6.87, 9.16, 0.96], [10.32, 7.68, 1.04], [3.46, 1.71, 3.2], [0.25, 1.83, 0.77], [10.83, 1.62, 3.78], [8.82, 7.15, 7.01], [9.25, 10.0, 5.07], [6.94, 4.2, 6.93], [4.29, 4.05, 3.1], [4.38, 5.24, 6.49], [6.88, 1.68, 10.21], [3.56, 0.62, 8.33], [0.15, 0.86, 9.0], [2.98, 6.25, 1.18], [0.16, 10.27, 0.37], [0.2, 9.02, 6.76], [8.87, 9.09, 8.98], [7.13, 9.35, 3.64], [2.49, 9.12, 8.24], [2.92, 6.74, 3.79], [8.3, 6.16, 0.55], [10.57, 5.07, 7.6], [5.44, 2.91, 5.36], [0.99, 1.23, 6.34], [1.36, 6.44, 10.24], [6.87, 4.79, 2.3], [2.73, 3.33, 5.16], [2.29, 7.69, 6.06], [9.1, 0.7, 10.49], [0.6, 8.66, 3.65], [6.96, 7.2, 8.83], [8.94, 3.01, 8.95], [5.73, 6.44, 0.72], [10.02, 6.12, 9.72]], "Si": [[7.55, 5.07, 3.82], [2.92, 6.11, 10.51], [5.87, 2.86, 10.54], [8.25, 1.6, 9.38], [8.29, 10.5, 3.84], [10.88, 1.93, 5.34], [5.69, 9.64, 6.68], [1.8, 9.1, 6.72], [7.99, 8.16, 7.97], [5.66, 4.45, 5.93], [0.6, 5.6, 8.93], [3.67, 10.1, 8.87], [3.29, 3.04, 9.38], [6.1, 9.48, 2.39], [6.93, 5.41, 0.78], [10.78, 0.75, 10.6], [2.98, 3.23, 3.57], [9.93, 6.25, 0.42]], "Y": [[3.63, 0.53, 1.13], [3.22, 8.9, 4.14], [7.3, 1.86, 6.17], [5.77, 2.18, 3.11], [8.45, 5.2, 8.25], [1.16, 6.9, 2.47], [0.2, 2.85, 7.93], [4.63, 6.15, 2.71], [3.91, 7.12, 7.46], [0.42, 10.67, 2.66], [5.61, 8.22, 10.35], [9.98, 7.76, 5.06], [9.05, 9.38, 0.37], [1.81, 5.28, 5.79], [9.81, 10.63, 7.33], [3.29, 1.43, 6.34], [10.32, 4.18, 3.56], [1.4, 3.62, 0.64]]}}, "density": {"method": "The volume that VASP's r²SCAN+rVV10 gave after the learned potential's quench.", "known_error": "It was 4% from the measured density (root mean square) in 45 oxide glasses and dense films.", "g_per_cm3": 3.95}, "thermal_conductivity": {"method": "Calculated by the harmonic theory of Allen and Feldman, in r²SCAN+rVV10 without spin, by our plane-wave PAW DFT code. That relaxed the cell's atoms again at its volume, to 0.003 eV/Å, and found its force constants by perturbation theory, at 500 eV and Γ. They were interpolated to 4×4×4 wavevectors, with the long-ranged forces of the Born charges. A mode's diffusivity sums its couplings to the others by the heat flux, and we gave that sum's delta function a Gaussian's standard deviation of 1.3 meV, which is four spacings of the lower half of the modes. The modes have Bose–Einstein statistics, and the structure is frozen at every temperature. Anharmonicity, the long free paths of sound waves, any electrons' heat and a film's interfaces are left out.", "known_error": "It usually reads low, and it failed its check on films. For about 55 bulk oxide glasses at room temperature, it gave a median 0.8 of the measured value, and 0.65 to 1.1 for eight in ten. About a quarter of those were measured as diffusivities, which we multiplied by our own heat capacities. For 19 oxide and nitride films the median was 0.8 too, but that range was 0.5 to 1.6, and it predicted the changes between one laboratory's films no better than assuming none. In–Zn and In–Ga–Zn oxides read 0.45 to 0.75, and no oxide of Hf or Zr could be checked. Other temperatures are nearly unchecked, and the cold values can be much lower still, as Si₃N₄'s was at 100 K.", "at_300_k_w_per_m_k": 0.748, "along_x_y_and_z_at_300_k_w_per_m_k": [0.823, 0.723, 0.699], "by_temperature_w_per_m_k": {"100 K": 0.411, "150 K": 0.547, "200 K": 0.638, "250 K": 0.702, "300 K": 0.748, "400 K": 0.81, "500 K": 0.847, "600 K": 0.871}}, "dielectric_response": {"method": "Perturbation theory in r²SCAN+rVV10 by our DFT code, on a shifted 2×2×2 mesh, with the ions' part from the harmonic modes at Γ. One soft mode can dominate that part in a cell.", "known_error": "These weren't themselves checked against measurements. In 356 oxide cells both constants were a median 2% above those of a method in VASP, whose static constant erred by about 25% against measured oxides. That one was 1.6 to 1.8 times too high for five of nine films with much La or Zr, and only 0.4 to 0.6 of the four highest measured constants, those of Nb₂O₅, SrTa₂O₆, LaLuO₃ and a bismuth borate.", "electronic_dielectric_constant": 3.1, "static_dielectric_constant": 11.2, "mean_born_charges_e": {"O": -1.98, "Si": 3.22, "Y": 3.7}}, "run_times": ["r²SCAN+rVV10 relaxation, perturbation theory with a field and Allen–Feldman sums in our DFT code (99 atoms): 553 s on 16 vCPUs (AMD EPYC)."]}